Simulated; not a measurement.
{"formula": "Na2UO2(P2O7)", "space_group": "Pna2_1", "property": "doping limits", "method": {"name": "r²SCAN supercells of the charged native defects, at one k-point, corrected for their size, and set against HSE06's band edges", "program": "VASP 6.6.1, with our DFT code for the band edges and the permittivity, and pydefect 0.10.1 for the correction", "known_error": "Where two crystals' limits differed by 0.75 eV or more, the one with the lower value had reached the higher measured carrier density in 26 of 26 p-type pairs, mostly against three oxides, and 36 of 47 n-type ones, and in wide gaps the limits can be too hopeful by 0.7 eV or more."}, "notes": ["The limits are from vacancies of Na, U, P and O; the vacancy of a whole P₂O₇ ion; interstitial Na, U, P and O; the antisites O on Na, O on U, O on P, Na on O, U on O, U on Na, U on P, P on O, P on Na, Na on U and P on U. Of the sites of O, only three were calculated. Net charges are in brackets, with any spin. With its electrons paired, each is taken at its usual charges, or, if it has none, at growing charges of both signs, up to one that is too great for it, and beyond 4 only as far as its ions' full charges lead. Unpaired electrons are tried where one of those states has a level for them. A listed state needn't be the defect's stable one anywhere in the gap, and at a high charge may include carriers that the host traps beside it. No molecular ion was calculated as an interstitial. The supercell has 112 atoms, and its images lie 10.7 Å apart. There, at one mean-value k-point, away from Γ, VASP relaxed 185 defect structures with PBEsol, and then, with r²SCAN, each defect's best at each charge that it held. A relaxation stops, often at its first step in the second functional, once it is predicted to gain under 4 meV more in the first or 8 meV in the second, and that gain is counted. One that runs out of steps may have up to 50 meV left. The size correction (after Kumagai and Oba) uses a static permittivity of 6.5 to 11.9 by axis.", "A limit is the Fermi level at which the first of these native defects costs nothing, and says nothing of whether a dopant dissolves or is shallow.", "The remaining notes are on the crystal's structure and ground state.", "Where empty 5f levels set the gap, that in r²SCAN can be far narrower than a hybrid functional's, and we haven't tested it against measurement.", "With spin–orbit coupling a gap in r²SCAN is usually too narrow, so it needn't be nearer the real one than the gap without."], "caution": "The crystal's structure or ground state is in some doubt; see the notes after the results.", "values": {"host_band_gap_eV": 4.31, "p_type_limit_above_valence_band_eV": 1.41, "n_type_limit_below_conduction_band_eV": null, "growth_for_these_limits": "the best for each doping", "are_only_lower_bounds": true}, "structure": {"cell": {"a": 13.317, "b": 8.089, "c": 6.976}, "sites": [["Na", "4a", 0.0327, 0.017, 0], ["Na", "4a", 0.1643, 0.265, 0.2672], ["U", "4a", 0.2001, 0.7507, 0.2601], ["P", "4a", 0.0767, 0.3421, 0.7604], ["P", "4a", 0.0972, 0.7113, 0.7601], ["O", "4a", 0.0109, 0.8308, 0.7567], ["O", "4a", 0.0214, 0.7533, 0.2515], ["O", "4a", 0.0437, 0.5314, 0.7764], ["O", "4a", 0.14, 0.2915, 0.9337], ["O", "4a", 0.1447, 0.3164, 0.5882], ["O", "4a", 0.1762, 0.9697, 0.264], ["O", "4a", 0.1613, 0.7121, 0.5798], ["O", "4a", 0.1639, 0.7334, 0.9357], ["O", "4a", 0.2247, 0.5343, 0.2505]], "relaxed_in": "r²SCAN", "starting_structure": "a measured one from the Crystallography Open Database"}, "ground_state": {"method": "r²SCAN", "program": "our DFT code", "energy_above_hull_meV_per_atom": 0, "magnetic_order": "none"}, "notes_on_the_results": {"notes": ["Aligned by the mean electrostatic potential, HSE06's valence-band top lies 0.75 eV below r²SCAN's, and its conduction-band bottom 0.94 eV above r²SCAN's, whose gap is 2.62 eV with the supercell's settings. These values leave out spin–orbit coupling, which narrows the ground state's gap by 0.26 eV. HSE06 can make a gap this wide too narrow, and both limits too hopeful. In our tests the limits were up to 0.7 eV too hopeful in main-group oxides and nitrides, and the gaps fell shortest in salts, while those of titanates and a tantalate were about right. The chemical potentials are bounded by the crystal's competing phases, calculated in our DFT code with r²SCAN at 0 K, and by O₂ at 1000 K and 1 bar, with free energies from CODATA and the NIST-JANAF tables. Any lower form of its own formula is ignored.", "p-type limit: 1.41 eV, counted from the valence-band top into the gap. With the Fermi level there, interstitial Na (+) and U on Na (4+, spin 1/2) cost nothing. This is in the growth that favours p-type doping most, with chemical potentials, counted from the elements at 0 K, of −3.49 eV for Na, −10.50 eV for U, −5.24 eV for P and −1.10 eV for O, in equilibrium with O₂ gas at 1000 K and 1 bar and solid NaPO₃ from the Materials Project.", "In that growth, with the Fermi level at the valence-band top, the formation energies, in the order in which the donors would pin it, are −1.41 eV for interstitial Na (+), −5.66 eV for U on Na (4+, spin 1/2), −5.45 eV for U on Na (5+), −2.07 eV for Na on O (3+), −1.33 eV for the O vacancy (2+), −1.30 eV for Na on O (2+, spin 1/2), −3.03 eV for interstitial U (5+, spin 1/2), −2.41 eV for the P₂O₇ vacancy (4+), −2.25 eV for interstitial P (4+, spin 1/2), −2.66 eV for interstitial P (5+), −1.58 eV for P on Na (3+, spin 1/2), −2.00 eV for P on Na (4+), −2.25 eV for interstitial U (6+), −0.24 eV for the O vacancy (+, spin 1/2), 3.19 eV for U on O (5+, spin 1/2), 4.40 eV for U on O (6+), 3.05 eV for P on O (4+, spin 1/2), 3.25 eV for U on O (4+, spin 1), 3.27 eV for P on O (3+), 1.19 eV for U on P (+), 4.54 eV for U on O (3+, spin 3/2), 2.37 eV for Na on O (+), 5.38 eV for P on O (2+, spin 1/2), 3.08 eV for O on Na (+), 7.30 eV for U on O (2+, spin 1), 6.99 eV for P on O (+), 8.27 eV for O on U (+, spin 1/2), 8.32 eV for O on P (+, spin 1) and 9.84 eV for U on O (+, spin 1/2). Where a defect costs more at a greater charge, by these energies it never takes that charge with the Fermi level in the gap. For a lower form of U on O (4+, spin 1), a lower form of U on O (6+), U on O (8+), a lower form of U on O (5+, spin 1/2), a lower form of P on O (3+) and P on O (5+) there is only a rough estimate from PBEsol, by which each would pin the Fermi level later. Interstitial Na (+) has 6 O at 2.28 to 2.65 Å, and one Na atom has moved 1.1 Å away from it.", "n-type limit: not settled, since a calculation gave no energy for the U vacancy (6−) and Na on U (5−), which might pin first. The structures that did settle put it at 0.32 eV or more, counted from the conduction-band bottom into the gap. With the Fermi level at that value, the Na vacancy (−) costs nothing. This is with chemical potentials, counted from the elements at 0 K, of −2.44 eV for Na, −6.94 eV for U, −3.31 eV for P and −2.16 eV for O, in equilibrium with solid Na₄P₂O₇ from the Materials Project, solid U₂O₅ (structure by analogy) and solid UO(PO₄) (structure by analogy). The limit depends on how stable solid U₂O₅ and solid UO(PO₄) really are, for which only a predicted structure was used.", "In that growth, with the Fermi level at the conduction-band bottom, the formation energies, in the order in which the acceptors would pin it, are −0.32 eV for the Na vacancy (−), 1.03 eV for interstitial O (2−), 5.45 eV for the P vacancy (5−), 5.21 eV for the P vacancy (4−, spin 1/2), 4.56 eV for the P vacancy (3−), 1.72 eV for P on U (−), 7.09 eV for O on P (3−), 2.48 eV for interstitial O (−, spin 1/2), 4.99 eV for the P vacancy (2−, spin 1/2), 7.53 eV for O on P (2−, spin 1/2), 4.09 eV for O on Na (−), 9.15 eV for O on U (2−), 5.56 eV for P on O (−), 9.64 eV for O on P (−) and 10.59 eV for O on U (−, spin 1/2). Where a defect costs more at a greater charge, by these energies it never takes that charge with the Fermi level in the gap. For a lower form of the P vacancy (5−), O on U (3−), O on P (5−) and O on P (4−) there is only a rough estimate from PBEsol, by which each would pin the Fermi level later. Around the Na vacancy (−), its 5 nearest O (at first 2.25 to 2.68 Å away) move about 0.1 Å outwards.", "O on Na (3+), O on Na (2+), O on U (2+), O on P (3+), O on P (2+), Na on O (4+), U on P (2+), P on O (7+) and P on O (6+) are left out, since each doesn't hold that charge here, and takes electrons from the valence band or from distant atoms. The P₂O₇ vacancy (3+), P on O (3−) and P on O (2−) are left out, since each doesn't hold that charge here, and gives electrons to the conduction band or to distant atoms. Interstitial O (3−), O on Na (3−), O on U (4−), O on U (6−), O on U (8−), O on P (7−), Na on O (−), Na on O (3−), U on O (2−) and U on O (4−) are left out, since each gave no energy, so a limit may in truth lie deeper in the gap. Whether a defect holds a charge was tested only in PBEsol or r²SCAN, so a state that is left out might be held with the Fermi level between r²SCAN's band edge and HSE06's. One of the runs for each of Na on O (+), U on O (2+, spin 1), P on O (2+, spin 1/2), O on P (3−), O on P (5−), O on P (4−) and P on O (3−) gave no usable energy, so a cheaper form may have been missed.", "The remaining notes are on the crystal's structure and ground state.", "The ground state's band edges weren't searched for again with spin–orbit coupling, so its gap with that may be too wide."]}, "run_times": {"this_property": ["Our DFT code, r²SCAN single point (56 atoms, 18 k-points): 14 s on 16 vCPUs (AMD EPYC).", "Our DFT code, HSE06 single point (56 atoms, 18 k-points): 4.5 min on 32 vCPUs (AMD EPYC).", "Our DFT code, r²SCAN single point with band energies (56 atoms, 32 k-points, bands at 4 k-points): 23 s on 16 vCPUs (AMD EPYC).", "Our DFT code, r²SCAN DFPT Γ-point phonons, permittivity and Born charges with their ground state (56 atoms, 24 k-points, 96-point k-mesh for the field's response in a reduced basis): 2.3 h on 16 vCPUs (AMD EPYC).", "pydefect, finite-size charge corrections, 193 runs: 2 to 5 s each on 4 vCPUs, summing to 8.1 min.", "Its runs, timed or not, include those on the perfect crystal, and any on an element, but not those behind its hull of competing phases."]}}